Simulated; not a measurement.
{"material": "amorphous Zr₃₉Hf₃₇La₂₄ oxynitride with 29% N", "family": "amorphous high-κ oxides", "design": {"base": "La", "second": "Hf", "second_percent": 37, "third": "Zr", "third_percent": 39, "fourth": null, "fourth_percent": 0, "nitrogen": 29}, "nominal_atomic_percent": {"Hf": 14.0, "La": 9.08, "N": 18.02, "O": 44.13, "Zr": 14.76}, "method": "One cell of this glass, which learned potentials quenched from the melt and DFT then relaxed. One cell's values scatter about the glass's. Springs kept the hot anions from pairing. So fast a quench leaves more disorder than a real glass has, and the composition may really crystallise or unmix. VASP then calculated the cells in r²SCAN+rVV10 at one k-point, without spin. A cell counts as relaxed if no force is over 0.15 eV/Å. A learned potential proposes how the ions follow a strain or a field, and directions in which it slides are pinned. That can leave one cell's modulus a fifth too high. The moduli are Voigt's averages, an upper bound. Neighbours are counted within 1.32 times the cation's usual distance to its three nearest anions, and their means are over the cations. The mean bond length averages each kind of bond's median. The formation energy is from the elements' crystals and molecules, whose runs had their own cutoff and k-meshes, with no correction. The electrons' responses are plain r²SCAN's. The spectrum is of independent electrons on a finer mesh, with the empty bands raised by HSE06's shift. Tauc's line is fitted where α is 30,000 to 200,000 per cm, and no gap is given where it ends well below the cells' lowest transitions. The index is at 633 nm, from ε∞ in a finite field, with that spectrum's dispersion.", "check_against_measurements": {"summary": "Against measurements on dense films and bulk glasses of oxides and oxynitrides, this method's mean error, and its root-mean-square error in a change, were: density 1% low and 5% (45 cases); Young's modulus 18% low and 21% (29 cases); index 1% high and 3% (34 cases); dielectric constant κ 3% low and 37% (76 cases); Tauc gap 13% low and 23% (31 cases, and 1 with no value). Over amorphous materials of all sorts, they were 1% high and 2% for 50 bond lengths, and 1% high and 13% for 53 coordination numbers. No formation energy or thermal conductivity was compared.", "properties": {"density": {"bar": "met", "least_change_taken_as_resolved": "12%"}, "Young's modulus": {"bar": "missed, with an error in a change of 21% (23% among films), against a bar of 11% and 64% for predicting no change", "least_change_taken_as_resolved": "26%"}, "refractive index": {"bar": "missed, with an error in a change of 4.1% among films, against a bar of 3.5% and 19% for predicting no change", "least_change_taken_as_resolved": "7%"}, "dielectric constant κ": {"bar": "missed, with an error in a change of 37% (45% among films), against a bar of 15% and 90% for predicting no change", "least_change_taken_as_resolved": "57%"}, "Tauc gap": {"bar": "missed, with an error in a change of 23%, against a bar of 9% and 39% for predicting no change", "least_change_taken_as_resolved": "26%"}, "mean bond length": {"bar": "missed, with an error in a change of 2.7% among films, against a bar of 2% and 22% for predicting no change", "least_change_taken_as_resolved": "4%"}, "mean coordination number": {"bar": "missed, with an error in a change of 13% (15% among films), against a bar of 10% and 69% for predicting no change", "least_change_taken_as_resolved": "17%"}}}, "known_limit": "In the comparison with measurements, five of nine films with much La or Zr had a calculated κ of 1.6 to 1.8 times the measured one, though two of LaLuO₃ had a third too little. So a rise in κ that comes from adding either may not be real.", "atoms_in_the_cell": {"Hf": 14, "La": 10, "N": 18, "O": 46, "Zr": 15}, "density_g_per_cm3": 6.863, "youngs_modulus_gpa": 118.26, "mean_coordination": 6.128, "mean_bond_length_angstrom": 2.242, "formation_energy_ev_per_atom": -3.094, "bulk_modulus_gpa": 117.988, "shear_modulus_gpa": 44.36, "failures": [], "structure_from_the_learned_potential": {"cubic_cell_side_angstrom": 11.491, "positions_angstrom": {"Hf": [[9.574, 1.93, 10.324], [9.902, 9.821, 0.493], [3.961, 3.786, 1.593], [2.982, 5.704, 4.162], [1.092, 7.491, 10.114], [1.71, 9.28, 1.322], [4.589, 2.345, 10.218], [3.814, 6.268, 11.097], [10.863, 1.063, 1.874], [1.011, 9.765, 7.609], [2.829, 1.357, 7.709], [10.701, 4.02, 3.076], [7.789, 9.935, 2.973], [4.995, 2.569, 5.073]], "La": [[3.888, 10.378, 9.931], [1.755, 2.225, 4.402], [3.701, 5.064, 7.487], [4.007, 0.394, 1.924], [8.714, 1.518, 4.748], [7.056, 7.828, 9.128], [1.347, 3.473, 10.717], [11.093, 9.86, 4.127], [5.428, 10.91, 6.859], [7.222, 1.524, 1.453]], "N": [[7.737, 5.823, 1.53], [0.143, 8.001, 0.456], [10.601, 3.18, 9.09], [1.279, 8.906, 5.703], [0.174, 10.678, 1.171], [8.926, 11.261, 1.601], [8.426, 5.704, 10.108], [8.755, 10.492, 4.612], [11.356, 1.672, 11.362], [10.603, 5.262, 7.018], [9.99, 7.349, 5.037], [1.862, 7.713, 2.915], [3.834, 2.404, 3.128], [11.318, 5.806, 10.462], [3.74, 1.178, 5.851], [4.074, 7.353, 4.853], [2.5, 5.195, 0.878], [10.475, 5.78, 1.954]], "O": [[6.73, 5.521, 4.992], [5.779, 6.664, 10.826], [8.246, 9.779, 7.88], [0.555, 2.711, 2.295], [9.454, 8.654, 2.21], [8.345, 2.969, 11.401], [6.493, 9.125, 5.963], [2.391, 0.903, 9.753], [2.57, 10.323, 3.008], [4.652, 4.377, 11.017], [3.187, 2.39, 0.321], [7.422, 8.046, 3.815], [2.655, 6.224, 9.501], [0.246, 11.49, 8.396], [7.989, 7.047, 6.914], [6.206, 11.122, 2.729], [3.543, 4.097, 5.221], [4.671, 5.261, 2.939], [6.056, 3.607, 1.384], [5.346, 6.674, 7.545], [6.757, 2.783, 3.825], [5.551, 9.516, 8.835], [5.472, 3.551, 6.854], [0.395, 7.772, 8.143], [8.898, 4.874, 3.969], [10.814, 3.191, 4.936], [2.635, 10.794, 0.332], [9.908, 1.209, 6.708], [2.847, 8.057, 11.447], [8.444, 3.599, 6.865], [11.383, 0.567, 3.796], [5.36, 0.858, 11.41], [1.149, 4.986, 3.484], [2.869, 10.685, 7.643], [4.846, 1.084, 8.564], [10.521, 9.847, 6.708], [8.318, 1.194, 8.85], [1.412, 9.513, 9.681], [6.688, 1.291, 6.167], [3.141, 3.167, 8.87], [1.299, 2.418, 6.845], [1.917, 5.969, 5.971], [10.042, 11.054, 10.238], [9.417, 2.446, 2.558], [6.338, 3.261, 9.602], [8.832, 8.399, 10.951]], "Zr": [[9.018, 6.886, 3.172], [0.788, 11.472, 10.576], [10.074, 5.129, 9.049], [6.946, 2.565, 7.794], [6.888, 4.829, 11.248], [9.6, 6.645, 0.154], [2.765, 8.81, 4.362], [9.648, 11.204, 8.119], [8.769, 5.446, 5.96], [0.251, 6.944, 6.264], [0.956, 6.31, 1.692], [8.6, 8.935, 6.029], [10.876, 2.972, 6.976], [5.893, 7.217, 5.713], [6.735, 4.734, 3.05]]}}, "structure_relaxed_by_dft": {"cubic_cell_side_angstrom": 11.475, "positions_angstrom": {"Hf": [[9.576, 1.931, 10.285], [9.91, 9.788, 0.465], [3.97, 3.797, 1.604], [2.975, 5.685, 4.166], [1.094, 7.486, 10.102], [1.707, 9.284, 1.331], [4.536, 2.333, 10.208], [3.819, 6.279, 11.086], [10.838, 1.071, 1.862], [1.025, 9.76, 7.615], [2.818, 1.36, 7.683], [10.667, 4.006, 3.076], [7.778, 9.89, 2.949], [4.988, 2.57, 5.058]], "La": [[3.942, 10.385, 9.936], [1.741, 2.259, 4.396], [3.693, 5.067, 7.481], [3.989, 0.415, 1.913], [8.689, 1.501, 4.75], [7.057, 7.822, 9.096], [1.324, 3.526, 10.734], [11.105, 9.866, 4.126], [5.37, 10.878, 6.814], [7.213, 1.505, 1.445]], "N": [[7.75, 5.783, 1.468], [0.133, 8.024, 0.469], [10.609, 3.205, 9.085], [1.29, 8.894, 5.717], [0.181, 10.689, 1.168], [8.924, 11.238, 1.6], [8.411, 5.69, 10.068], [8.736, 10.465, 4.592], [11.355, 1.684, 11.333], [10.58, 5.242, 6.981], [10.004, 7.398, 5.022], [1.809, 7.728, 2.959], [3.825, 2.412, 3.138], [11.327, 5.793, 10.494], [3.719, 1.17, 5.818], [4.08, 7.336, 4.831], [2.522, 5.221, 0.928], [10.456, 5.783, 1.981]], "O": [[6.707, 5.482, 4.998], [5.774, 6.651, 10.79], [8.268, 9.739, 7.891], [0.538, 2.731, 2.254], [9.395, 8.63, 2.165], [8.328, 2.923, 11.374], [6.496, 9.116, 5.949], [2.474, 0.903, 9.746], [2.591, 10.319, 3.0], [4.615, 4.372, 11.002], [3.18, 2.383, 0.358], [7.392, 7.995, 3.801], [2.638, 6.2, 9.506], [0.29, 0.036, 8.389], [7.975, 7.024, 6.892], [6.196, 11.077, 2.688], [3.52, 4.08, 5.227], [4.686, 5.228, 2.971], [6.046, 3.597, 1.369], [5.325, 6.677, 7.526], [6.75, 2.766, 3.802], [5.549, 9.507, 8.785], [5.449, 3.544, 6.846], [0.381, 7.759, 8.151], [8.872, 4.881, 3.957], [10.755, 3.196, 4.937], [2.624, 10.786, 0.327], [9.898, 1.189, 6.704], [2.836, 8.044, 11.455], [8.394, 3.55, 6.868], [11.38, 0.587, 3.788], [5.319, 0.815, 11.366], [1.144, 4.961, 3.493], [2.885, 10.681, 7.629], [4.882, 1.125, 8.517], [10.527, 9.85, 6.699], [8.305, 1.184, 8.836], [1.429, 9.51, 9.671], [6.645, 1.268, 6.131], [3.108, 3.173, 8.863], [1.297, 2.409, 6.816], [1.932, 5.973, 5.972], [10.055, 11.039, 10.219], [9.385, 2.444, 2.555], [6.308, 3.236, 9.611], [8.814, 8.373, 10.902]], "Zr": [[9.052, 6.903, 3.212], [0.84, 11.474, 10.57], [10.097, 5.166, 9.037], [6.869, 2.498, 7.806], [6.864, 4.796, 11.187], [9.508, 6.611, 0.186], [2.78, 8.813, 4.373], [9.643, 11.181, 8.119], [8.698, 5.367, 5.969], [0.246, 6.922, 6.27], [0.939, 6.323, 1.711], [8.616, 8.923, 6.034], [10.859, 2.956, 6.971], [5.901, 7.21, 5.69], [6.757, 4.727, 3.028]]}}, "run_times": ["melt and quench on the learned potential PET-MAD-S 1.6 (with VASP's single points, to correct its pressure), 6 runs (95 to 103 atoms): 7,395 to 11,347 s each on 4 vCPUs (AMD EPYC).", "r²SCAN+rVV10 relaxation in VASP, 6 runs (95 to 103 atoms): 653 to 7,182 s each on 16 vCPUs (AMD EPYC, Intel Xeon).", "r²SCAN response to a field in VASP, 4 runs (95 to 103 atoms): 2,577 to 4,084 s each on 16 vCPUs (AMD EPYC, Intel Xeon).", "r²SCAN+rVV10 force constants in VASP, 4 runs (95 to 103 atoms): 676 to 1,182 s each on 16 vCPUs (AMD EPYC, Intel Xeon).", "r²SCAN+rVV10 elastic constants in VASP, 6 runs (95 to 103 atoms): 1,308 to 3,447 s each on 16 vCPUs (AMD EPYC, Intel Xeon).", "HSE06 levels in VASP, 4 runs (95 to 103 atoms): 206 to 452 s each on 16 vCPUs (AMD EPYC, Intel Xeon).", "r²SCAN optical spectrum in VASP, 4 runs (95 to 103 atoms): 954 to 1,739 s each on 16 vCPUs (AMD EPYC)."]}